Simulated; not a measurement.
{"fragment": "Br", "formula": "Br", "face": "HfN(100)", "about": "Part of a network of reactions for the thermal atomic layer deposition of HfN on itself. The slab was cut from the crystal at rev-vdW-DF2's lattice (a = 4.529 Å), and is 6.9 Å thick, with its lowest 50% of atoms held and Hf and N outermost. In rev-vdW-DF2 it had the lowest surface energy of 6 endings with the film's own formula, of 6 low-index faces that aren't polar, each in its smallest cell. In rev-vdW-DF2's tests of this slab with Cl, CO and an adatom, a finer k-mesh than the energies' moved an energy of adsorption by up to 0.02 eV (1.1%), a wider cell (where the site was the same) by 0.01 eV (0.6%), and more held layers by 0.07 eV (3.0%), where the percentages are of those energies' mean size. Its low work function can bring the program's warning of density in the vacuum, but 7.5 Å more vacuum moved the energies of NH₃, NH₂ and Br by at most 0.001 eV (0.1% of their binding). Vibrations are taken on a rigid slab, so by the reduced mass the stretch of a bond to one of its N, other than H's, can be a quarter or more too low.", "method": "Plane-wave PAW DFT. rev-vdW-DF2 made the structures and vibrations, from starts that learned potentials proposed, and r²SCAN+rVV10, optB88-vdW and RPBE are single points on those structures. optB88-vdW is close kin to rev-vdW-DF2, so their agreement shows little, and RPBE has no dispersion, so it binds large fragments too weakly. A star marks what is adsorbed. Each fragment is alone in its cell on a clean face, where a film that grows is crowded and rough. Energies are electronic, with no zero-point energy unless they say so. The slab is Hf40N40, with its lowest 40 atoms held, in a cell of 1.03 nm² by 22.5 Å, with a dipole correction. Its k-mesh is 2×2 shifted for structures and 3×3 for energies, which are extrapolated from a Gaussian smearing of 0.2 eV. Each energy had a search for lower electronic states. rev-vdW-DF2's also tested for a magnet, and the other methods have spin only where it found one. Free molecules and solids were relaxed in rev-vdW-DF2 too, in cells and meshes of their own, and each method has one cutoff for them and the slab. Atoms count as bonded within 1.22 times the sum of their covalent radii plus 0.1 Å, and hollows of different stacking aren't told apart. Wavenumbers are with the slab held still, so by the reduced mass the stretch of a bond to one of its atoms is too low, by up to about half where that atom is much the lighter.", "search": "The learned potential PET-MAD relaxed 32 starts, which were made by docking it at random sites. Another learned potential relaxed 48 more starts. DFT relaxed 2 of the proposed structures.", "known_errors": ["Against 9 binding energies of H, O and small molecules on Ru, Rh and Ir, derived from measurements, the mean absolute error was 0.33 eV (29% of the mean size) in rev-vdW-DF2, 0.49 (43%) in r²SCAN+rVV10, 0.33 (29%) in optB88-vdW and 0.29 (25%) in RPBE. In rev-vdW-DF2, all of them were too strong. RPBE's error is mostly that of NH₃ and two alkanes, which it binds too weakly or not at all. In rev-vdW-DF2, 7 differences between them of over 0.2 eV (0.61 on average) were 25% off, and 100% had the right sign. So rev-vdW-DF2 missed our pass mark (0.2 eV and 25%, with differences under 50% off and 85% right in sign). Trends between faces are barely tested. No measured case had a halogen, a precursor or a large ligand, or was on Mo or a compound.", "A random 75 early fragments were searched again, about three times as hard and from another seed. In rev-vdW-DF2 that found a state over 0.1 eV lower (3% of a mean formation energy) in 6 of them, by at most 0.8 eV. The larger ones among them had had about 50 to 65 starts on PET-MAD, where later ones have 112."], "adsorption_energy_eV": {"reaction": "Br(g) → Br*", "unpaired_electrons_in_the_gas": 1, "rev-vdW-DF2": -4.26, "r²SCAN+rVV10": -4.61, "optB88-vdW": -4.35, "RPBE": -3.93, "range": "0.68 eV, 16% of their mean size (0.35 eV without RPBE)", "signs": "agree"}, "formation_energy_eV": {"reaction": "HBr(g) → Br* + 0.5 H2(g)", "rev-vdW-DF2": -2.57, "r²SCAN+rVV10": -2.92, "optB88-vdW": -2.72, "RPBE": -2.34, "range": "0.58 eV, 22% of their mean size (0.35 eV without RPBE)", "signs": "agree"}, "desorption": {"about": "Whole, by detailed balance with an ideal gas, assuming that every collision sticks with no barrier, on 15 sites a nm². It may react sooner. The adsorbate's atoms vibrate harmonically on a rigid slab, with imaginary modes and those under 50 cm⁻¹ raised to that, which understates the entropy of what is loosely bound.", "°C": [200, 300, 400], "rev-vdW-DF2_zero_point_change_on_adsorbing_eV": 0.02, "free_energy_of_adsorption_at_10_Pa_eV": {"rev-vdW-DF2": [-3.29, -3.09, -2.89], "r²SCAN+rVV10": [-3.64, -3.44, -3.24], "optB88-vdW": [-3.38, -3.18, -2.98], "RPBE": [-2.97, -2.77, -2.57]}, "log10_rate_constant_per_s": {"rev-vdW-DF2": [-31.1, -23.3, -17.8], "r²SCAN+rVV10": [-34.9, -26.4, -20.4], "optB88-vdW": [-32.0, -24.0, -18.4], "RPBE": [-27.6, -20.4, -15.3], "range": [7.3, 6.0, 5.1], "range_without_RPBE": [3.8, 3.1, 2.6]}}, "in_rev-vdW-DF2": {"bonded": "Br to 1 Hf", "bonds_to_the_slab_Å": {"Br1–Hf(s)": [2.63]}, "bader_charge_e": -0.7, "work_function_eV": {"clean": 2.87, "with_it": 3.67}, "d_band_centre_of_the_bonded_atoms_when_clean_eV": 1.44, "largest_move_of_a_slab_atom_Å": 0.18, "wavenumbers_cm-1": "40 40 161", "poses_and_their_eV_above_it_on_the_structures_mesh": [["Br to 1 Hf", 0.0], ["Br to 2 Hf", 0.12]], "structure_Å": "Br1 0.00 0.00 2.68; Hf(s) 0.00 0.00 0.04"}, "run_times": ["a search for a fragment's poses with the learned potential PET-MAD (81 atoms): 32 s on 16 vCPUs (Intel Xeon).", "relaxations with a learned potential, and not DFT (81 atoms): 4 s on one shared H100.", "rev-vdW-DF2 relaxation of a slab, 3 runs (80 to 81 atoms): 41 to 147 s each on 16 vCPUs (AMD EPYC, Intel Xeon).", "rev-vdW-DF2 single point on a slab, with a search for lower electronic states, 3 runs (80 to 81 atoms): 29 to 578 s each on 16 vCPUs (AMD EPYC).", "r²SCAN+rVV10 single point on a slab, with a search for lower electronic states, 2 runs (80 to 81 atoms): 293 to 399 s each on 16 vCPUs (AMD EPYC, Intel Xeon).", "optB88-vdW single point on a slab, with a search for lower electronic states, 2 runs (80 to 81 atoms): 77 to 164 s each on 16 vCPUs (Intel Xeon).", "RPBE single point on a slab, with a search for lower electronic states, 2 runs (80 to 81 atoms): 51 to 57 s each on 16 vCPUs (AMD EPYC).", "rev-vdW-DF2 force constants of an adsorbate by finite differences in the DFT code (81 atoms): 247 s on 16 vCPUs (Intel Xeon)."]}